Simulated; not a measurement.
{"formula": "SrPdAg4", "space_group": "F-43m", "property": "optical response and colour of a metal", "method": {"name": "r²SCAN", "program": "dft", "known_error": "In our tests on 21 metals, its reflectance near 633 nm missed the measured one by 4 percentage points in the median, but by 19 to 28 in copper, TiN and AuAl₂, and in an earlier test by 38 in VN."}, "notes": ["The spectrum is that of independent particles, without local fields or spin–orbit coupling. The free electrons' damping isn't calculated, but taken as 0.1 eV. The transitions between bands are smeared by 0.1 eV, and their lifetimes, which would smooth peaks and dips, are left out.", "A reflectance is a flat surface's at normal incidence, and the colour is that of its mirror reflection in daylight. They and ε are means over polarisations. The film is free-standing and has that mean ε, and the sunlight is AM1.5G. The sphere is far smaller than the wavelength, and a value for a range is a mean over photon energy. The dip is the lowest clear local minimum from 390 to 750 nm, and its place is only rough.", "r²SCAN puts the filled d bands of Ag too high, so any transitions from them begin too low, in a true metal by some tenths of an eV.", "The lowest plasmon is taken as the first energy at which ε₁ rises through zero with an ε₂ under 2, or under 5 if that zero is sharp. The strongest peak of energy loss can lie far higher."], "values": {"unscreened_plasma_energy_of_free_electrons_eV": 4.9, "lowest_plasmon_eV": 6.87, "interband_onset_eV": 0.48, "reflectance_percent": {"450 nm": 50, "550 nm": 63, "633 nm": 69, "650 nm": 70}, "permittivity_at_633_nm": {"ε1": -10, "ε2": 9.9}, "dip_in_reflectance": {"wavelength_nm": 410, "reflectance_percent": 46}, "interband_ε2": {"0.5 eV": 1.6, "0.75 eV": 23, "1 eV": 88, "1.25 eV": 37, "1.5 eV": 17, "2 eV": 9.4, "3 eV": 6.7, "5 eV": 4.8}, "plasmonic_quality_−ε1/ε2_at_633_nm": 1.0, "colour_CIELAB": {"L*": 83, "a*": 0, "b*": 13, "C*": 13}, "sunlight_absorbed_by_an_opaque_piece_percent": 32, "daylight_through_a_10_nm_film_percent": 42, "absorption_of_a_small_sphere_in_water_um2_per_um3": {"400 to 700 nm": 32, "700 to 1350 nm": 3.4}, "mean_interband_ε2_from_800_to_2500_nm": 37}, "structure": {"cell": {"a": 7.842}, "sites": [["Sr", "4a", 0, 0, 0], ["Pd", "4c", 0.25, 0.25, 0.25], ["Ag", "16e", 0.6243, 0.6243, 0.6243]], "relaxed_in": "r²SCAN", "starting_structure": "a calculated one from the Alexandria database"}, "ground_state": {"method": "r²SCAN", "program": "dft", "energy_above_hull_meV_per_atom": 101, "magnetic_order": "none"}, "notes_on_the_results": {"notes": ["The mean ε₁ first rises through zero at 0.65 eV, but with an ε₂ of 19 that is too damped to count as a plasmon. The lowest zero that is sharp, or has little loss, is the plasmon at 6.87 eV.", "Up to 8 eV, the mean ε₂ of the transitions between bands has local peaks of 88 at 1.0 eV and 5.0 at 4.7 eV. It first reaches 1 at 0.48 eV. A clear window, in which it stays under 1 just above the plasmon, is looked for only where the plasmon lies under 5 eV.", "Between 0.5 and 5 eV, a small sphere of it in water absorbs with its most prominent peak at 3.52 eV, where its cross-section for each volume is 88 μm² per μm³ and ε is −2.3 + 3.9i. The sphere's plasmon needs ε₁ near −3.5 and a small ε₂.", "The remaining notes are on the crystal's structure and ground state.", "The crystal lies 101 meV per atom above another structure of this formula, one built by analogy with a form of EuPdCu₄, in space group P-6m2."]}, "run_times": {"this_property": ["r²SCAN single point with independent-particle optics (6 atoms, 8×8×8 k-mesh, 99 bands, k·p interpolation between the k-points): 93 s on 4 vCPUs (AMD EPYC)."]}}